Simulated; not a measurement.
{"title": "F* + H* → HF(g), at an atom of a step's edge and a top atom bonded to it (C–F and Si–H) on otherwise H-covered 4H-SiC(0001) with bilayer steps", "sort": "recombinative desorption", "process": "epitaxy on 4H-SiC from the vapour, or its doping, pretreatment or contamination", "equation": "F* + H* → HF(g)", "surface": "H-covered 4H-SiC(0001) with bilayer steps: the face that ends in Si, with a strip of the top bilayer, four zigzag chains wide, that runs along ⟨11-20⟩ and repeats every eight. The slab is two atomic layers thinner between the strips. The site is at the edge that ends in atoms with one dangling bond each. At the other edge, a top atom of Si is bonded to the lower terrace, and one of C bears two H. The terraces are far narrower than an off-axis wafer's, and only one of the polytype's two sorts of bilayer is on top. Each dangling bond bears H, except at the reacting site. The site is an atom of a step's edge and a top atom bonded to it (C and Si), of which the first bears F and the second H. In the equation, * marks a group on the surface.", "series": [{"series": "recombinative desorption, as the reaction changes (crystal: 4H-SiC; face: (0001) with bilayer steps; cover of the other sites: H; site: an atom of a step's edge and a top atom bonded to it)", "what_changes": "the reaction", "here": "F* + H* → HF(g), at an atom of a step's edge and a top atom bonded to it (C–F and Si–H)"}, {"series": "recombinative desorption, as the site changes (reaction: F* + H* → HF(g); crystal: 4H-SiC; face: (0001) with bilayer steps; cover of the other sites: H)", "what_changes": "the site", "here": "at an atom of a step's edge and a top atom bonded to it (C–F and Si–H)"}, {"series": "recombinative desorption, as the face changes (reaction: F* + H* → HF(g); crystal: 4H-SiC; cover of the other sites: H; site: an atom of a step's edge and a top atom bonded to it)", "what_changes": "the face", "here": "(0001) with bilayer steps, at an atom of a step's edge and a top atom bonded to it (C–F and Si–H)"}], "method": {"slab": "The slab has 6 atomic layers, and was built at the bulk's r²SCAN+rVV10 lattice constants. Its lowest two layers are held, as is the underside's ending of H. The top's reconstruction and cover were chosen, and weren't tested against others. For this record DFT relaxed all but the 96 held atoms of the slab's 224 (Si₈₀C₈₀H₆₃F), in a periodic cell of 12.30 by 21.30 Å at 90° (2.62 nm²) that is 20 Å high.", "dft": "Plane-wave PAW DFT in our DFT code, with a cutoff of 570 eV (around which the plane waves fade out), the single k-point (0.25, 0.25), Gaussian smearing of 0.02 eV and a dipole correction. Each gas is one molecule in a box, at the same cutoff. Structures were converged on r²SCAN+rVV10's own forces, to 0.03 eV/Å unless a doubt says otherwise, by our optimiser, in which a learned potential only chooses the next point. Each energy is then a single point with a search for lower electronic states, magnetic ones included. The values in HSE06-D3(BJ), rev-vdW-DF2, RPBE and ωB97M-V are such single points on r²SCAN+rVV10's structures, and not those methods' own minima or saddles. RPBE has no dispersion term, so can put a state that dispersion binds, as it does a large adsorbed molecule, far too high.", "search": "Paths were searched with the potential PET-MAD (PET-MAD-S 1.6, learned from r²SCAN without spin), with D3(BJ) added. From 3 choices of reacting atoms it relaxed 95 poses with the bonds half made, tried to climb from 3 of them to saddles, and drove the bonds from 10 other starts, and found 13 paths, repeats included. One of the lowest paths was then tried in DFT. Each saddle has a negative curvature in DFT, and was followed down on both sides. A lower path, or another reaction altogether, may exist.", "zero_point_terms": "They are harmonic, from the vibrations of 10 atoms at and around the reacting bonds, with all the others held. Each is for r²SCAN+rVV10's own states, and needn't suit a method whose value is between others."}, "known_errors": ["This sort of step missed our check against measurements. Against 6 measured barriers to the desorption of H₂ from Si, Ge and diamond, and of HCl and HBr from Ge, with zero-point terms added and the lowest of our mechanisms for each, r²SCAN+rVV10 was off by 0.33 eV on average (15% of their mean size), and too high in 4. On the same structures the error was 0.34 eV (15%) in HSE06-D3(BJ), 0.43 eV (19%) in rev-vdW-DF2, 0.49 eV (21%) in RPBE. Of 8 differences over 0.3 eV between those cases, r²SCAN+rVV10 had the right sign in 8, and was off by 0.63 eV (39%) on average. Most of the references rest on desorption peaks with an assumed prefactor, and are uncertain by about 15%. The largest misses, on diamond, are each for one mechanism. ", "In 94 random steps of this kind, a second search with two to four times the tries found a path more than 0.1 eV lower, or one with no barrier, in 6, where barriers averaged 1.0 eV. Six slower ones hadn't ended, and neither search can find a mechanism that wasn't among its routes.", "On our structures, mostly of non-metals, VASP's single points repeated 133 of r²SCAN+rVV10's barriers to 0.008 eV on average (1% of their mean size), and 159 reaction energies to 0.012 eV (1%). A finer k-mesh moved such values by under 0.01 eV on average (under 1%), and by 0.17 eV at most.", "Energies are electronic ones, extrapolated to no smearing, with no zero-point, thermal or entropy terms and no spin–orbit coupling. They hold for this slab and coverage, and the slab's size wasn't varied for this case."], "reacting_bonds": {"site_and_mechanism": "the two groups join and leave", "bonds_to_form": ["F223–H224"], "bonds_to_break": ["Si15–H224"], "bonds_free_to_break_or_stay": ["C30–F223"]}, "outcome": "One saddle was found on the path.", "values": [{"quantity": "barrier", "definition": "The energy of the saddle less that of the surface before the step.", "eV": {"r²SCAN+rVV10": 3.23, "HSE06-D3(BJ)": 3.4, "rev-vdW-DF2": 2.99, "RPBE": 2.98, "ωB97M-V": 3.58}, "agreement": "The slab's 4 methods with dispersion span 0.59 eV, or 18% of r²SCAN+rVV10's value.", "zero_point_term_to_add_eV": {"r²SCAN+rVV10": -0.13}}, {"quantity": "reverse barrier", "definition": "The energy of the saddle less that of the path's end.", "eV": {"r²SCAN+rVV10": 2.4, "HSE06-D3(BJ)": 2.67, "rev-vdW-DF2": 2.2, "RPBE": 2.4, "ωB97M-V": 2.69}, "agreement": "The slab's 4 methods with dispersion span 0.49 eV, or 20% of r²SCAN+rVV10's value.", "zero_point_term_to_add_eV": {"r²SCAN+rVV10": -0.14}}, {"quantity": "reaction energy", "definition": "The energy of the products apart less that of the surface before the step. It's negative where the step releases energy. The surface after is the lowest of 2 relaxed forms.", "eV": {"r²SCAN+rVV10": 1.44, "HSE06-D3(BJ)": 1.33, "rev-vdW-DF2": 1.37, "RPBE": 0.95, "ωB97M-V": 1.44}, "agreement": "The slab's 4 methods with dispersion agree on the sign, and span 0.11 eV, or 8% of r²SCAN+rVV10's value. RPBE, without dispersion, has the same sign as r²SCAN+rVV10.", "zero_point_term_to_add_eV": {"r²SCAN+rVV10": -0.05}}, {"quantity": "reaction energy before anything leaves", "definition": "The energy of the path's end less that of the surface before the step.", "eV": {"r²SCAN+rVV10": 0.82, "HSE06-D3(BJ)": 0.73, "rev-vdW-DF2": 0.78, "RPBE": 0.58, "ωB97M-V": 0.89}, "agreement": "The slab's 4 methods with dispersion agree on the sign, and span 0.16 eV, or 20% of r²SCAN+rVV10's value. RPBE, without dispersion, has the same sign as r²SCAN+rVV10.", "zero_point_term_to_add_eV": {"r²SCAN+rVV10": 0.01}}, {"quantity": "desorption energy of what leaves", "definition": "The energy of the products apart less that of the path's end. It includes the surface's relaxation afterwards, and no barrier to it was searched for.", "eV": {"r²SCAN+rVV10": 0.61, "HSE06-D3(BJ)": 0.6, "rev-vdW-DF2": 0.59, "RPBE": 0.37, "ωB97M-V": 0.55}, "agreement": "The slab's 4 methods with dispersion agree on the sign, and span 0.06 eV, or 10% of r²SCAN+rVV10's value. RPBE, without dispersion, has the same sign as r²SCAN+rVV10.", "zero_point_term_to_add_eV": {"r²SCAN+rVV10": -0.06}}], "rate_constants": {"about": "log₁₀ of rates in s⁻¹ over one saddle at one site, by harmonic transition-state theory. Each takes its method's energies, and r²SCAN+rVV10's quantum vibrations of the atoms that the zero-point terms cover, with those under 50 cm⁻¹ raised to that. The spread is that of the methods with dispersion. It isn't the whole error, since tunnelling, other paths, anharmonic motion and the other atoms' entropy are left out. None is given where a barrier is too low for the theory, or from a molecule that the method binds by under 3kT. They haven't been checked against measurements, and aren't rates of growth or etching.", "tables": [{"of": "From the surface before the step over the saddle.", "rates": [{"celsius": 1100, "log10_per_second": {"r²SCAN+rVV10": 2.4, "HSE06-D3(BJ)": 1.8, "rev-vdW-DF2": 3.3, "RPBE": 3.3, "ωB97M-V": 1.1}, "spread_in_decades": 2.2}, {"celsius": 1350, "log10_per_second": {"r²SCAN+rVV10": 4.2, "HSE06-D3(BJ)": 3.7, "rev-vdW-DF2": 5.0, "RPBE": 5.0, "ωB97M-V": 3.1}, "spread_in_decades": 1.9}, {"celsius": 1600, "log10_per_second": {"r²SCAN+rVV10": 5.6, "HSE06-D3(BJ)": 5.1, "rev-vdW-DF2": 6.2, "RPBE": 6.2, "ωB97M-V": 4.6}, "spread_in_decades": 1.6}]}, {"of": "Backwards from the path's end over the saddle. The molecule can desorb instead, so this doesn't rank gases by how readily they react.", "rates": [{"celsius": 1100, "log10_per_second": {"r²SCAN+rVV10": 4.2, "HSE06-D3(BJ)": 3.2, "rev-vdW-DF2": 4.9, "RPBE": null, "ωB97M-V": 3.2}, "spread_in_decades": 1.7}, {"celsius": 1350, "log10_per_second": {"r²SCAN+rVV10": 5.5, "HSE06-D3(BJ)": 4.7, "rev-vdW-DF2": 6.1, "RPBE": null, "ωB97M-V": 4.6}, "spread_in_decades": 1.5}, {"celsius": 1600, "log10_per_second": {"r²SCAN+rVV10": 6.5, "HSE06-D3(BJ)": 5.8, "rev-vdW-DF2": 7.0, "RPBE": null, "ωB97M-V": 5.7}, "spread_in_decades": 1.3}]}]}, "states": {"about": "All of these are r²SCAN+rVV10's, unless a key names another method. An atom's number is its place in the cell, and a bonded neighbour is any atom within about 1.3 times the sum of the covalent radii, which at a saddle can be a mere contact. Energies count from the surface before the step, with any arriving gas far away. An imaginary wavenumber is from DFT's curvature along a direction that the optimiser's model gave, so its size is a lower limit. Stiff vibrations are the harmonic ones above 1300 cm⁻¹, of the atoms around the reacting bonds alone. Bader's charges are left out where their basins were doubtful, and on a slab with covalent bonds between like atoms, where their signs can mislead. Löwdin's are on another scale, and are too positive by the electrons that their orbitals miss, as their mean shows. A slab's gap and edges are those of the whole thin slab at its k-points, surface states and underside included, so they aren't the material's own. Those points omit Γ, so they can overstate even the slab's gap, and serve only to compare states. Where a molecule has no bound empty level, its LUMO is a state of its box. The dipole is the whole cell's, and is positive where its positive end is on top.", "in_order": [{"state": "the surface before the step", "is": "a minimum", "energy_eV": 0.0, "lengths_Å": {"F223–H224": 3.04, "Si15–H224": 1.49, "C30–F223": 1.45}, "stiff_vibrations_per_cm": [2185, 2193, 3020], "bonded_neighbours_Å": {"Si15": "H224 1.49, C31 1.87, C27 1.88, C30 1.89", "C30": "F223 1.45, Si15 1.89, Si14 1.89, Si46 1.90", "F223": "C30 1.45", "H224": "Si15 1.49"}, "loewdin_charges_e": {"Si15": 0.98, "C30": -0.44, "F223": -0.31, "H224": -0.09, "mean of all atoms": 0.04}, "gap_eV": {"r²SCAN+rVV10": 3.35, "HSE06-D3(BJ)": 3.97}, "band_edges_from_the_vacuum_eV": {"r²SCAN+rVV10": {"highest_filled": -6.0, "lowest_empty": -2.65}, "HSE06-D3(BJ)": {"highest_filled": -6.38, "lowest_empty": -2.41}}, "dipole_e_Å": -2.45}, {"state": "the path's start", "is": "a minimum", "energy_eV": 0.0, "lengths_Å": {"F223–H224": 3.04, "Si15–H224": 1.49, "C30–F223": 1.45}}, {"state": "the saddle", "is": "a saddle", "energy_eV": 3.23, "lengths_Å": {"F223–H224": 1.18, "Si15–H224": 1.82, "C30–F223": 1.97}, "angles_deg": {"Si15–H224–F223": 122, "C30–F223–H224": 77}, "imaginary_wavenumber_per_cm": 1507, "stiff_vibrations_per_cm": [2220, 3020], "bonded_neighbours_Å": {"Si15": "H224 1.82, C30 1.85, C31 1.89, C27 1.92", "C30": "Si46 1.85, Si15 1.85, Si14 1.87", "F223": "H224 1.18", "H224": "F223 1.18, Si15 1.82"}, "loewdin_charges_e": {"Si15": 0.67, "C30": -0.56, "F223": -0.4, "H224": 0.26, "mean of all atoms": 0.04}, "gap_eV": {"r²SCAN+rVV10": 1.41, "HSE06-D3(BJ)": 2.14}, "dipole_e_Å": -2.54}, {"state": "the path's end", "is": "a minimum", "energy_eV": 0.82, "lengths_Å": {"F223–H224": 0.97, "Si15–H224": 2.81, "C30–F223": 2.71}, "stiff_vibrations_per_cm": [2179, 2934, 3036], "bonded_neighbours_Å": {"Si15": "C30 1.75, C31 1.82, C27 1.83", "C30": "Si15 1.75, Si14 1.84, Si46 1.86", "F223": "H224 0.97", "H224": "F223 0.97"}, "loewdin_charges_e": {"Si15": 1.19, "C30": -1.05, "F223": -0.51, "H224": 0.42, "mean of all atoms": 0.04}, "gap_eV": {"r²SCAN+rVV10": 2.29, "HSE06-D3(BJ)": 2.96}, "dipole_e_Å": -2.62}, {"state": "the surface after the step", "is": "a minimum", "stiff_vibrations_per_cm": [2165, 3042], "bonded_neighbours_Å": {"Si15": "C30 1.73, C31 1.83, C27 1.84", "C30": "Si15 1.73, Si14 1.83, Si46 1.84"}, "loewdin_charges_e": {"Si15": 1.16, "C30": -1.04, "mean of all atoms": 0.04}, "gap_eV": {"r²SCAN+rVV10": 2.05, "HSE06-D3(BJ)": 2.69}, "band_edges_from_the_vacuum_eV": {"r²SCAN+rVV10": {"highest_filled": -5.47, "lowest_empty": -3.43}, "HSE06-D3(BJ)": {"highest_filled": -5.84, "lowest_empty": -3.14}}, "dipole_e_Å": -2.35}, {"state": "the leaving gas", "is": "a molecule of HF", "lengths_Å": {"F223–H224": 0.92}, "stiff_vibrations_per_cm": [4093], "bonded_neighbours_Å": {"F223": "H224 0.92", "H224": "F223 0.92"}, "loewdin_charges_e": {"F223": -0.46, "H224": 0.53, "mean of all atoms": 0.04}, "homo_lumo_gap_eV": {"r²SCAN+rVV10": 9.74, "HSE06-D3(BJ)": 10.74}}]}, "structures": {"about": "Positions in Å of the reacting groups and the atoms that hold them, with the vacuum along +z. The slab is periodic in its plane, so two bonded atoms may be printed a cell apart. The minima and saddles are r²SCAN+rVV10's.", "the path's start": "Si14 3.05 8.74 12.76; Si15 6.17 8.74 12.76; C27 6.15 6.98 12.12; C30 4.61 9.59 12.12; C31 7.69 9.63 12.12; Si46 4.61 9.75 10.23; F223 4.61 10.92 12.72; H224 6.14 8.78 14.25", "the saddle": "Si14 3.05 8.70 12.75; Si15 6.18 8.78 12.79; C27 6.16 6.96 12.17; C30 4.62 9.39 12.00; C31 7.71 9.63 12.10; Si46 4.61 9.80 10.20; F223 4.65 10.87 13.31; H224 5.37 10.07 13.79", "the path's end": "Si14 3.10 8.78 12.74; Si15 6.10 8.79 12.41; C27 6.15 6.98 12.16; C30 4.60 9.65 12.13; C31 7.69 9.64 12.13; Si46 4.61 9.77 10.27; F223 4.66 11.83 13.74; H224 4.65 11.10 13.10"}, "run_times": ["relaxations with the learned potential PET-MAD and D3(BJ) (224 atoms): 56 s on 8 vCPUs (Intel Xeon).", "search for the step's paths with the learned potential PET-MAD and D3(BJ) (224 atoms): 836 s on 16 vCPUs (Intel Xeon).", "r²SCAN+rVV10 relaxation in our DFT code, with the learned potential PET-MAD choosing the steps, 3 runs (222 to 224 atoms): 85 to 107 s each on 16 vCPUs (AMD EPYC).", "r²SCAN+rVV10 single point in our DFT code, with a search for lower electronic states, 7 runs (222 to 224 atoms): 192 to 718 s each on 16 vCPUs (AMD EPYC, Intel Xeon).", "r²SCAN+rVV10 search for saddles and their ends in our DFT code, with the learned potential PET-MAD choosing the steps (224 atoms): 2,613 s on 16 vCPUs (Intel Xeon).", "r²SCAN+rVV10 relaxation of a molecule in our DFT code, with the learned potential PET-MAD choosing the steps (2 atoms): 33 s on 8 vCPUs (Intel Xeon).", "r²SCAN+rVV10 single point of a molecule in our DFT code, with a search for lower electronic states (2 atoms): 44 s on 8 vCPUs (Intel Xeon).", "rev-vdW-DF2 single point of a molecule in our DFT code, with a search for lower electronic states (2 atoms): 36 s on 8 vCPUs (Intel Xeon).", "RPBE single point of a molecule in our DFT code, with a search for lower electronic states (2 atoms): 23 s on 8 vCPUs (Intel Xeon).", "HSE06-D3(BJ) single point of a molecule in our DFT code, with a search for lower electronic states (2 atoms): 41 s on 8 vCPUs (Intel Xeon).", "ωB97M-V single point of a molecule in our DFT code, with a search for lower electronic states (2 atoms): 119 s on 8 vCPUs (Intel Xeon).", "rev-vdW-DF2 single point in our DFT code, with a search for lower electronic states (224 atoms): 88 s on 16 vCPUs (AMD EPYC).", "RPBE single point in our DFT code, with a search for lower electronic states (224 atoms): 74 s on 16 vCPUs (AMD EPYC).", "HSE06-D3(BJ) single point in our DFT code, with a search for lower electronic states (224 atoms): 1,417 s on 16 vCPUs (Intel Xeon).", "a run of our DFT code that needed more memory, 2 runs (222 to 224 atoms): 2,949 to 3,840 s each on 16 vCPUs (Intel Xeon).", "ωB97M-V single point in our DFT code, with a search for lower electronic states (224 atoms): 2,962 s on 32 vCPUs (Intel Xeon).", "rev-vdW-DF2 single points on 3 structures in our DFT code, with a search for lower electronic states (224 atoms): 510 s on 16 vCPUs (Intel Xeon).", "RPBE single points on 3 structures in our DFT code, with a search for lower electronic states (224 atoms): 311 s on 16 vCPUs (AMD EPYC).", "HSE06-D3(BJ) single points on 3 structures in our DFT code, with a search for lower electronic states (224 atoms): 7,227 s on 16 vCPUs (Intel Xeon).", "ωB97M-V single points on 3 structures in our DFT code, with a search for lower electronic states (224 atoms): 10,320 s on 32 vCPUs (AMD EPYC 9755).", "r²SCAN+rVV10 force constants by finite differences in our DFT code, 4 runs (222 to 224 atoms): 805 to 2,777 s each on 16 vCPUs (AMD EPYC, Intel Xeon).", "r²SCAN+rVV10 force constants by finite differences in our DFT code (2 atoms): 92 s on 8 vCPUs (Intel Xeon)."]}